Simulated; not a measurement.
{"formula": "BaCo2Sn2O7", "space_group": "C2/m", "property": "dielectric response", "method": {"name": "r²SCAN+U (U = 2.3 eV on Co) finite displacements for the vibrations and the Born charges, by forces and Berry phases, and PBEsol+U (U = 3.32 eV on Co) perturbation theory for the electronic permittivity, at 0 K, in its magnetic order", "program": "dft", "known_error": "In our tests on magnetic insulators, nearly all with a U, PBEsol's electronic permittivity on its own structures was typically 17% above the measured one (17 crystals, whose mean errors ran from 5 to 40%), and in CrN, where it stood in as it does here, both permittivities were about 35% above those of one measured film."}, "notes": ["The indices and the reflectance, at normal incidence, hold well below the gap and above the vibrations, and the polarisability is by Clausius and Mossotti's relation. A single permittivity is a mean over directions, and the single index and the reflectance follow from the mean electronic permittivity. The principal indices are listed lowest first, and the birefringence is their spread.", "Tensors have x along a and y in the plane of a and b, and a Born tensor is that of the atom at its site's listed position, with a row for each direction of the field. An element's sites are numbered in the structure's order.", "The listed frequencies are harmonic, at Γ and transverse, with each degenerate set given once. Stability away from Γ wasn't calculated.", "The values leave out spin–orbit coupling.", "The remaining notes are on the crystal's structure and ground state.", "In our tests on oxides, the gap in r²SCAN with a U missed measured ones by 0.5 eV on average, and was about as often too wide as too narrow.", "r²SCAN+U can choose the wrong magnetic order, or give one to a crystal that really has none.", "With a U, an order of the d orbitals can distort a crystal far more than it really does."], "caution": "Some of these results are doubtful; see the notes after them.", "values": {"static_permittivity": 17.2, "electronic_permittivity": 5.14, "ionic_permittivity": 12.1, "refractive_index": 2.27, "principal_refractive_indices": [2.238, 2.277, 2.289], "birefringence": 0.051, "reflectance_below_the_gap": 0.151, "electronic_polarisability_Å3_per_formula_unit": 20.7, "static_permittivity_tensor": [[16.8, 0, 1.0], [0, 16.3, 0], [1.0, 0, 18.6]], "electronic_permittivity_tensor": [[5.19, 0, 0], [0, 5.24, 0], [0, 0, 5.01]], "born_charges_e": [{"site": "Ba", "mean": 2.74, "tensor": [[2.67, 0, -0.02], [0, 2.66, 0], [-0.02, 0, 2.89]]}, {"site": "Co", "mean": 2.2, "tensor": [[2.24, 0, 0.12], [0, 2.16, 0], [0.07, 0, 2.21]]}, {"site": "Sn", "mean": 4.34, "tensor": [[4.49, 0, -0.01], [0, 4.49, 0], [-0.01, 0, 4.04]]}, {"site": "O1", "mean": -2.41, "tensor": [[-1.91, 0, 0], [0, -1.9, 0], [0, 0, -3.42]]}, {"site": "O2", "mean": -2.12, "tensor": [[-2.33, 0, -0.07], [0, -2.3, 0], [-0.08, 0, -1.73]]}, {"site": "O3", "mean": -2.29, "tensor": [[-2.39, 0.85, -0.02], [0.87, -2.36, -0.02], [0.01, 0, -2.13]]}], "infrared_active_frequencies_cm-1": [105, 105, 116, 153, 160, 209, 221, 223, 251, 257, 263, 289, 403, 417, 561, 591, 592, 737], "permittivity_that_each_adds": [0.76, 0.86, 1.57, 0.02, 0.0, 1.22, 0.77, 0.78, 1.26, 0.79, 0.31, 1.56, 0.75, 0.7, 0.12, 0.26, 0.25, 0.11], "other_optical_frequencies_cm-1": [111, 112, 151, 209, 212, 218, 262, 267, 268, 422, 454, 460, 553, 594, 597], "highest_polar_longitudinal_frequency_cm-1": 771}, "structure": {"cell": {"a": 5.888, "b": 5.899, "c": 9.079, "beta": 108.89}, "sites": [["Ba", "2a", 0, 0, 0], ["Co", "4h", 0, 0.2476, 0.5], ["Sn", "4i", 0.3827, 0, 0.7651], ["O", "2b", 0, 0.5, 0], ["O", "4i", 0.2668, 0, 0.5269], ["O", "8j", 0.1266, 0.2485, 0.7565]], "relaxed_in": "r²SCAN+U (U = 2.3 eV on Co)", "starting_structure": "a calculated one from the Alexandria database"}, "ground_state": {"method": "r²SCAN+U", "program": "dft", "energy_above_hull_meV_per_atom": 49, "magnetic_order": "antiferromagnetic"}, "notes_on_the_results": {"notes": ["Perturbation theory here doesn't take r²SCAN with spin, so the electronic permittivity is PBEsol+U's, on the same structure. HSE06 gave no electronic permittivity. The response to a field didn't converge with the k-points of our usual mesh, and no finer one was run. So PBEsol stood in for HSE06, with a U of 3.32 eV on Co. In our tests PBEsol+U's value was 8 to 34% above HSE06's in seven magnets, and 81% in one with a narrow gap, so it doesn't compare well with another crystal's in HSE06.", "Of the 12.1 that the ions add to the mean permittivity, 1.57 comes from the vibration at 116 cm⁻¹ (kinetic energy 75% Ba, 13% Sn and 11% O), 1.56 from that at 289 cm⁻¹ (66% O and 31% Sn) and 1.26 from that at 251 cm⁻¹ (88% O and 10% Sn). The lowest vibration that adds 0.1 or more is at 105 cm⁻¹ (69% Ba and 23% Co), and adds 0.76. The polar vibrations' mean frequency, weighted by what each adds and taken over inverse squares, is 176 cm⁻¹.", "The lowest optical vibration's kinetic energy is 69% Ba and 23% Co, and the highest one's 96% O.", "The structure's symmetry forbids piezoelectricity.", "A comparison in PBEsol, with a U of 3.32 eV on Co, on the crystal relaxed again, gave no result. One of its runs stopped before its end. That relaxation, and any run in PBEsol with phonons or Berry phases, count in this record's times, but not in its values.", "A separate calculation in HSE06, on the structure that is given, and free to go on to a finer k-mesh, gave a mean electronic permittivity of 4.19.", "The remaining notes are on the crystal's structure and ground state.", "The crystal's structure is within 0.1 Å of space group I4/mmm.", "The crystal's relaxation began in space group I4/mmm with 12 atoms in the primitive cell, and didn't keep that symmetry."]}, "run_times": {"this_property": ["r²SCAN+U finite-difference Γ-point phonons with their ground state (24 atoms, 60 k-points, spin-polarised): 42 min on 16 vCPUs (Intel Xeon).", "r²SCAN+U single point with Berry-phase polarisation, 22 runs (24 atoms, 100 k-points, spin-polarised): 24 s to 2.1 min each on 16 vCPUs, summing to 28 min.", "HSE06 single point (24 atoms, 12 k-points, spin-polarised): 3.6 min on 16 vCPUs (Intel Xeon).", "HSE06 DFPT permittivity and Born charges with their ground state (24 atoms, 12 k-points, spin-polarised): 20 min on 32 vCPUs (Intel Xeon).", "PBEsol+U single point, 6 runs (24 atoms, spin-polarised): from 11 s (24 k-points, light settings) to 38 s (36 k-points) on 4 vCPUs (Intel Xeon), summing to 2.8 min.", "PBEsol+U single point, 2 runs (24 atoms, spin-polarised): 24 s (192 k-points) and 33 s (144 k-points) on 16 vCPUs.", "PBEsol+U search for the lowest filling of the orbitals, 3 runs (24 atoms, 12 k-points, spin-polarised, light settings): 10 s to 2.9 min each on 4 vCPUs (Intel Xeon), summing to 3.5 min.", "PBEsol+U single point with band energies, 4 runs (24 atoms, 144 k-points, spin-polarised): from 19 s (bands at 5 k-points) to 66 s (bands at 159 k-points) on 16 vCPUs, summing to 2.9 min.", "PBEsol+U DFPT permittivity and Born charges with their ground state (24 atoms, 72 k-points, 480-point k-mesh for the field's response in a reduced basis, spin-polarised): 12 min on 32 vCPUs (Intel Xeon).", "PBEsol+U relaxation, 2 runs (24 atoms, spin-polarised): 24 s (72 k-points, 7 steps) and 26 s (144 k-points, 2 steps) on 16 vCPUs.", "PBEsol+U DFPT Γ-point phonons, permittivity and Born charges with their ground state, unfinished (24 atoms, 72 k-points, spin-polarised): 3.8 h on 16 vCPUs (Intel Xeon).", "Together these used 98 vCPU-hours."]}}